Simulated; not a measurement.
{"formula": "Sr3MnTi2O9", "space_group": "P-3m1", "property": "magnetocrystalline anisotropy and orbital moments", "method": {"name": "r²SCAN with spin–orbit coupling, in the projected form, by second variation", "program": "dft", "known_error": "On insulators with first-row d³ or high-spin d⁵ ions in our tests, it missed the measured anisotropy by up to 0.35 meV per magnetic atom. On eight of those in the DFT code, second variation missed by up to 0.13 meV, which was half of that crystal's measured value, and gave the wrong sign for one with a tiny anisotropy. r²SCAN has no unique form for spins that can tilt. On 60 random magnets with small cells, in the DFT code but with older PAW data and coarser k-meshes, the spin–orbit part in its multicollinear form, which we trust less, differed from the projected form's by a median of 21%, and had the other sign for 6. In the projected form, second variation came within 10% of self-consistent runs for 56 of the 58 of those that had both."}, "notes": ["These values belong to the calculated collinear order, which may well not be the real one, and another order would have others.", "Spin–orbit coupling is added to the collinear state by second variation. In r²SCAN the spin moments within atomic spheres are Mn ±2.44 μB. This calculation leaves out the U, so its moments and gap differ from the ground state's. Without spin–orbit coupling, and on a rough k-mesh, the gap is about 2.2 eV.", "The anisotropy is for 0 K, and includes the dipolar energy. We haven't tested the orbital moments against measurements.", "The remaining notes are on the crystal's structure and ground state.", "In our tests on oxides, the gap in r²SCAN with a U missed measured ones by 0.5 eV on average, and was about as often too wide as too narrow.", "r²SCAN+U can choose the wrong magnetic order, or give one to a crystal that really has none."], "caution": "Some of these results are doubtful; see the notes after them.", "values": {"anisotropy_constant_MJ_per_m3": 0.0013, "anisotropy_energy_meV_per_magnetic_atom": 0.0014, "easy_axis": "a", "hard_axis": "[0.50 1 −0.03]", "direction_is_clear_of_the_known_error": false, "orbital_moments_μB": {"spins along a": {"Mn": -0.014}, "spins along [0.03 0.06 1]": {"Mn": -0.015}}}, "structure": {"cell": {"a": 5.473, "c": 6.705}, "sites": [["Sr", "1a", 0, 0, 0], ["Sr", "2d", "1/3", "2/3", 0.3359], ["Mn", "1b", 0, 0, 0.5], ["Ti", "2d", "1/3", "2/3", 0.8301], ["O", "3e", 0.5, 0, 0], ["O", "6i", 0.1639, 0.8361, 0.6634]], "relaxed_in": "r²SCAN+U (U = 1.7 eV on Mn and 1.4 eV on Ti)", "starting_structure": "a calculated one from the Alexandria database"}, "ground_state": {"method": "r²SCAN+U", "program": "dft", "energy_above_hull_meV_per_atom": 0, "magnetic_order": "antiferromagnetic"}, "notes_on_the_results": {"notes": ["In the calculated order, spins are opposed in 2/3 of the Mn–Mn pairs at 5.47 Å and in none at 6.70 Å. The real crystal's pattern can be another.", "The easiest direction comes out as a. Spins along [0.03 0.06 1] cost 0.0014 meV per magnetic atom more, and along [0.50 1 −0.03], the hardest, 0.0162. The barrier between the first two is K = 0.0013 MJ/m³. K is less than semilocal functionals usually miss by in an insulator, so which direction is easier isn't settled. The order has less symmetry than the crystal, and this is for the domain whose spins are reversed by the shortest step along [110] and kept by that along a.", "In meV per magnetic atom, the energy along [0.03 0.06 1] less that along a is made of −0.0002 from spin–orbit coupling in second variation and +0.0015 from the dipolar fields between the atoms (without a sample's shape). Half the change in each element's spin–orbit energy is Sr +0.0003, Mn −0.0007, Ti +0.0001, O +0.0001. That splits what two elements cause together equally between them, and would add up to the first part if second order were exact.", "Orbital moments are means over a site's atoms, projected on orthogonalised (Löwdin) atomic orbitals, in second variation, and positive where parallel to the atom's spin.", "The elements' parts nearly cancel, so second variation may be far off a self-consistent result.", "The dipolar part is summed over the spin density of the run without spin–orbit coupling. It leaves out each atom's field on itself, taking an atom to be all the points that lie nearest to it. With touching spheres as the atoms, it would be +0.0014 meV per magnetic atom, in place of +0.0015.", "In its projected form, r²SCAN sees the spin density only along the direction that is being tested, so a tilt of the spins away from that direction has no exchange field.", "The finest k-mesh has 256 points, with a smearing of 0.05 eV. The directions are compared by their free energies at that smearing. The PAW data and the cutoff, of 594 eV, are the defaults of the DFT code.", "The remaining notes are on the crystal's structure and ground state.", "A non-collinear magnetic order, of which none was calculated, is likely to be lower."]}, "run_times": {"this_property": ["r²SCAN single point (30 atoms, 32 k-points, spin-polarised): 41 s on 4 vCPUs (Intel Xeon).", "NumPy and SciPy, dipolar sum over the spin density: 29 s on 4 vCPUs (Intel Xeon).", "r²SCAN single point with force-theorem magnetic anisotropy, continued from the converged state, 2 runs (30 atoms, 32 k-points, spin-polarised): 4.1 min and 12 min (256-point k-mesh for the non-self-consistent bands) on 4 vCPUs (Intel Xeon).", "Together these used 68 vCPU-minutes."]}}